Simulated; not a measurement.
{"material": "amorphous SiO₂/largely crystalline HfO₂ with an oxide layer of 75% Lu and 25% Zr", "family": "dipole layers between amorphous silica and largely crystalline hafnia", "design": {"dopant": "Lu", "codopant": "Zr", "share": 25}, "added_cations_1e14_per_cm2": {"Lu": 5.44, "Zr": 1.81}, "method": "Learned potentials made this structure. NEP89 quenched the two films, and PET-MAD relaxed them, and then, with every mass set to 25 u, melted the middle of the stack at 5000 K, held it at 3200 K for 4.5 ps, cooled it to 1400 K in 9 ps and then to 100 K, and relaxed it. r²SCAN at 500 eV (PAW, Γ point, dipole correction) then relaxed it for up to 12 steps, towards 0.12 eV/Å. Atoms tagged 0 stayed where the potentials put them, and those tagged 2 moved as one body. The undoped stacks' and crystalline oxides' values were calculated beforehand in the DFT code, with the same PAW files. A threshold shift is the vacuum step of a blank, which is the same stack with a layer of HfO₂, less this stack's.", "check_against_measurements": "This method missed its check: for six elements, differences between mean shifts were 0.32 V off, where 0.25 was allowed and predicting no change gives 0.44. That supports a large change's direction, and not its size. The other quantities are unchecked. No measured shift was compared for Lu. No measured shift was compared for Zr.", "limits": "There is no silicon channel, gate metal or fixed charge, and the layer was put at the interface by hand. The potentials have no explicit long-range electrostatics. PET-MAD's energies favour large dipoles more than r²SCAN's do, so it probably exaggerates differences between layers. The slab's free faces can set its gap. The melt's height is fixed by an assumed volume for each oxide, which the added thickness mostly repeats.", "note": "This is one small glass. Its step scatters from glass to glass by 0.6 to 1.2 V, depending on the layer, so only the mean of many is a prediction. A state's shares are as the DFT code divides it among the atoms, and another division would give other shares.", "zero_of_the_shifts": "The blank only adds HfO₂ to HfO₂, which should shift nothing, yet its vacuum step lies 0.26 ± 0.05 V from that of the stack with no layer, for an unknown cause. So the zero of these shifts is unsure by about that much, and those from the blank were mostly more negative than the measured ones. This layer's mean shift is negative from the blank and positive from the stack with no layer, so the calculation doesn't show which way it moves a threshold.", "threshold_shift_of_all_cells_V": {"mean": -0.255, "standard_error": 0.071, "cells": 127, "mean_from_the_stack_with_no_layer": 0.009}, "r2SCAN": {"vacuum_step_hafnia_less_silica_eV": -1.169, "slab_gap_eV": 3.905, "highest_filled_state_shares": {"O": 0.91, "Si": 0.0, "Hf": 0.01, "Lu": 0.08, "Zr": 0.01}, "lowest_empty_state_shares": {"O": 0.43, "Si": 0.0, "Hf": 0.38, "Lu": 0.02, "Zr": 0.17}, "threshold_shift_V": -0.419, "largest_force_left_eV_per_angstrom": 0.085, "dopants": {"Lu": {"effective_coordination_number": 5.05, "oxygen_bond_angstrom": 2.181, "share_of_its_oxygens_on_Si": 0.27, "share_of_its_oxygens_on_Hf": 0.85}, "Zr": {"effective_coordination_number": 4.87, "oxygen_bond_angstrom": 2.045, "share_of_its_oxygens_on_Si": 0.11, "share_of_its_oxygens_on_Hf": 0.78}}, "Si_O_Si_bridges": 43, "oxygens_on_one_Si": 10, "O_O_bonds": 0}, "structure_from_the_learned_potentials": {"cell_angstrom": [10.5, 10.5, 29.0], "elements": "O Si O O Si O O O O O O O Si Si O O Si Si O O Si O O O O O O Si Si O Si Si O Si Si Si O Si O O O Si Si O O O O O Si Si O O Si Si O O O O O O Si O O O O Si O O O O Si O O O O Hf O O Hf O O O O O O O Hf O O O O O O Hf O O O O Hf O O O Hf Hf O O Hf Hf O O O O O O O O Hf O Hf O Hf Hf O Hf O Hf O Hf O Hf Hf O Hf O O Hf O Hf Hf O O Hf O Hf O Lu Lu Lu O O O Zr Lu O Zr O O O O Lu O O O O Lu", "tags": "111010100010011100000100100111111011000101011111000100100001010010110010122222112211112221212122112212111122211111121222122221212111212122211211111111111111111111111", "positions_angstrom": [[1.868, 4.259, 10.081], [10.031, 7.604, 11.191], [1.577, 2.15, 13.137], [10.174, 3.996, 5.27], [4.276, 1.112, 10.576], [6.128, 1.006, 5.748], [5.742, 1.668, 10.224], [4.032, 7.667, 8.371], [0.287, 7.834, 7.586], [8.171, 8.088, 7.935], [4.101, 1.256, 12.148], [9.475, 1.37, 5.661], [5.433, 10.312, 6.642], [3.333, 3.748, 9.533], [9.839, 8.594, 9.931], [10.11, 0.679, 11.755], [9.619, 8.668, 8.336], [2.504, 10.096, 6.904], [2.319, 4.42, 5.648], [2.261, 8.677, 6.102], [0.765, 8.012, 6.041], [6.871, 6.947, 10.014], [1.303, 0.606, 6.531], [10.314, 9.224, 5.431], [6.167, 6.429, 12.591], [5.412, 8.695, 6.325], [7.575, 3.194, 5.572], [1.137, 5.009, 11.292], [2.039, 8.622, 12.164], [4.429, 4.411, 10.491], [7.358, 6.466, 11.482], [8.53, 0.984, 11.264], [9.853, 3.891, 9.853], [4.936, 7.294, 7.067], [2.734, 7.087, 14.8], [9.092, 3.896, 11.277], [6.409, 2.52, 7.874], [6.594, 1.3, 8.935], [6.242, 6.45, 7.514], [3.297, 2.094, 9.682], [8.523, 5.543, 8.494], [0.774, 0.746, 12.908], [10.264, 0.127, 6.315], [8.067, 0.949, 9.67], [8.398, 2.543, 11.675], [1.966, 10.201, 12.471], [4.153, 6.27, 14.815], [2.823, 7.84, 13.347], [9.132, 2.937, 5.978], [0.816, 5.0, 5.902], [6.099, 10.469, 8.125], [2.65, 8.187, 10.702], [6.217, 2.586, 6.249], [9.75, 4.507, 8.368], [0.306, 6.274, 10.672], [9.269, 3.171, 7.583], [0.504, 5.069, 7.5], [4.152, 6.164, 6.191], [0.719, 6.55, 5.338], [4.325, 10.005, 10.183], [3.755, 4.588, 6.421], [2.182, 5.256, 12.503], [2.544, 9.824, 8.496], [3.454, 4.271, 7.985], [0.488, 8.202, 12.323], [7.463, 6.754, 8.507], [2.864, 10.184, 17.629], [7.581, 0.072, 12.179], [3.888, 0.28, 6.501], [4.923, 3.544, 5.923], [3.45, 8.859, 9.42], [9.679, 10.195, 7.778], [2.719, 3.377, 15.247], [2.772, 2.532, 21.71], [0.046, 2.524, 21.905], [4.176, 7.774, 22.2], [2.804, 0.775, 23.661], [8.056, 0.776, 23.661], [9.4, 1.589, 15.852], [3.954, 7.795, 19.978], [0.04, 6.02, 21.909], [8.05, 4.275, 23.676], [6.31, 4.786, 15.678], [6.622, 1.464, 19.485], [4.008, 0.68, 20.092], [7.919, 4.968, 11.379], [9.423, 4.271, 22.2], [2.8, 4.272, 23.671], [0.365, 0.769, 23.72], [1.567, 7.833, 18.799], [2.763, 6.018, 21.713], [4.013, 4.388, 20.088], [8.013, 6.018, 21.715], [2.902, 5.959, 19.511], [8.022, 2.534, 21.715], [0.046, 9.519, 21.901], [8.566, 2.496, 17.468], [6.405, 7.341, 16.692], [1.513, 2.523, 23.292], [8.052, 7.772, 23.666], [0.151, 0.513, 17.217], [5.611, 7.778, 23.73], [0.824, 6.682, 17.221], [7.195, 10.014, 19.709], [4.701, 3.611, 13.676], [4.148, 6.044, 17.887], [4.176, 4.275, 22.2], [6.764, 2.526, 23.297], [5.292, 9.523, 21.908], [9.369, 4.294, 20.115], [9.006, 0.614, 19.953], [2.941, 0.609, 15.35], [9.488, 7.807, 20.035], [4.536, 2.406, 17.394], [9.37, 6.147, 17.708], [0.361, 7.772, 23.725], [3.62, 1.982, 13.911], [5.616, 0.775, 23.722], [9.428, 7.77, 22.197], [5.609, 4.275, 23.729], [1.434, 10.022, 16.097], [4.182, 0.777, 22.196], [2.8, 7.772, 23.667], [6.76, 6.024, 23.3], [5.297, 2.527, 21.907], [8.368, 6.044, 19.556], [5.289, 6.026, 21.914], [2.823, 9.611, 19.58], [2.77, 9.522, 21.712], [10.201, 9.412, 18.849], [6.443, 6.64, 14.715], [8.357, 6.377, 15.111], [1.512, 9.519, 23.292], [8.067, 1.93, 14.43], [8.022, 9.522, 21.713], [8.286, 2.693, 19.4], [0.358, 4.27, 23.726], [9.433, 0.771, 22.195], [6.762, 9.524, 23.294], [1.106, 10.411, 19.729], [6.823, 7.479, 19.593], [1.508, 6.019, 23.296], [1.574, 5.209, 18.293], [5.386, 7.623, 18.311], [10.437, 8.531, 16.856], [1.04, 4.09, 14.254], [4.314, 4.424, 16.183], [8.306, 8.345, 16.241], [7.259, 4.453, 18.748], [5.33, 0.907, 14.92], [8.308, 10.352, 15.722], [4.506, 0.538, 16.763], [4.356, 5.137, 12.394], [1.487, 6.067, 15.25], [7.096, 0.214, 14.126], [0.288, 0.356, 14.462], [8.22, 9.395, 18.211], [5.466, 9.673, 18.192], [8.612, 7.383, 11.926], [4.766, 2.522, 19.502], [10.421, 4.253, 12.199], [2.449, 8.174, 15.961], [6.83, 8.632, 14.498], [9.975, 3.577, 15.517], [8.26, 4.587, 16.473]]}, "structure_after_r2SCAN": {"cell_angstrom": [10.5, 10.5, 29.0], "elements": "O Si O O Si O O O O O O O Si Si O O Si Si O O Si O O O O O O Si Si O Si Si O Si Si Si O Si O O O Si Si O O O O O Si Si O O Si Si O O O O O O Si O O O O Si O O O O Si O O O O Hf O O Hf O O O O O O O Hf O O O O O O Hf O O O O Hf O O O Hf Hf O O Hf Hf O O O O O O O O Hf O Hf O Hf Hf O Hf O Hf O Hf O Hf Hf O Hf O O Hf O Hf Hf O O Hf O Hf O Lu Lu Lu O O O Zr Lu O Zr O O O O Lu O O O O Lu", "tags": "111010100010011100000100100111111011000101011111000100100001010010110010122222112211112221212122112212111122211111121222122221212111212122211211111111111111111111111", "positions_angstrom": [[1.847, 4.245, 10.052], [10.036, 7.633, 11.173], [1.642, 2.259, 12.977], [10.174, 3.996, 5.27], [4.284, 1.103, 10.557], [6.128, 1.006, 5.748], [5.754, 1.662, 10.226], [4.032, 7.667, 8.371], [0.287, 7.834, 7.586], [8.171, 8.088, 7.935], [4.154, 1.241, 12.132], [9.475, 1.37, 5.661], [5.433, 10.312, 6.642], [3.322, 3.746, 9.525], [9.842, 8.635, 9.928], [10.163, 0.811, 11.611], [9.619, 8.668, 8.336], [2.504, 10.096, 6.904], [2.319, 4.42, 5.648], [2.261, 8.677, 6.102], [0.765, 8.012, 6.041], [6.865, 6.986, 9.995], [1.303, 0.606, 6.531], [10.314, 9.224, 5.431], [6.143, 6.515, 12.52], [5.412, 8.695, 6.325], [7.575, 3.194, 5.572], [1.104, 5.034, 11.228], [2.033, 8.687, 12.089], [4.407, 4.437, 10.473], [7.359, 6.503, 11.453], [8.564, 1.025, 11.185], [9.85, 3.902, 9.851], [4.936, 7.294, 7.067], [2.732, 7.194, 14.717], [9.061, 3.921, 11.261], [6.409, 2.52, 7.874], [6.594, 1.3, 8.935], [6.242, 6.45, 7.514], [3.305, 2.096, 9.677], [8.523, 5.543, 8.494], [0.823, 0.866, 12.756], [10.264, 0.127, 6.315], [8.085, 0.985, 9.605], [8.351, 2.569, 11.624], [1.96, 10.276, 12.287], [4.138, 6.368, 14.718], [2.847, 7.962, 13.282], [9.132, 2.937, 5.978], [0.816, 5.0, 5.902], [6.099, 10.469, 8.125], [2.641, 8.173, 10.657], [6.217, 2.586, 6.249], [9.75, 4.507, 8.368], [0.289, 6.308, 10.607], [9.269, 3.171, 7.583], [0.504, 5.069, 7.5], [4.152, 6.164, 6.191], [0.719, 6.55, 5.338], [4.334, 9.996, 10.171], [3.755, 4.588, 6.421], [2.151, 5.34, 12.426], [2.544, 9.824, 8.496], [3.454, 4.271, 7.985], [0.496, 8.23, 12.304], [7.463, 6.754, 8.507], [2.82, 10.344, 17.478], [7.675, 0.063, 12.098], [3.888, 0.28, 6.501], [4.923, 3.544, 5.923], [3.456, 8.86, 9.404], [9.679, 10.195, 7.778], [2.694, 3.413, 15.205], [2.736, 2.702, 21.53], [0.01, 2.693, 21.725], [4.14, 7.943, 22.02], [2.768, 0.945, 23.481], [8.02, 0.945, 23.481], [9.367, 1.709, 15.685], [3.927, 7.95, 19.813], [0.004, 6.19, 21.729], [8.014, 4.444, 23.496], [6.306, 4.907, 15.568], [6.597, 1.624, 19.314], [3.986, 0.824, 19.911], [7.895, 4.999, 11.36], [9.387, 4.44, 22.02], [2.764, 4.442, 23.49], [0.329, 0.938, 23.54], [1.544, 8.02, 18.651], [2.728, 6.188, 21.533], [3.988, 4.555, 19.916], [7.977, 6.188, 21.535], [2.868, 6.115, 19.352], [7.987, 2.704, 21.534], [0.011, 9.688, 21.721], [8.545, 2.619, 17.302], [6.438, 7.417, 16.614], [1.478, 2.693, 23.112], [8.017, 7.941, 23.486], [0.145, 0.661, 17.054], [5.576, 7.948, 23.55], [0.822, 6.854, 17.08], [7.161, 10.169, 19.531], [4.665, 3.745, 13.64], [4.1, 6.193, 17.718], [4.14, 4.444, 22.02], [6.729, 2.696, 23.117], [5.257, 9.692, 21.728], [9.336, 4.468, 19.939], [8.976, 0.77, 19.779], [2.966, 0.642, 15.178], [9.453, 7.972, 19.857], [4.526, 2.532, 17.253], [9.339, 6.329, 17.525], [0.326, 7.941, 23.545], [3.644, 2.066, 13.832], [5.58, 0.944, 23.542], [9.392, 7.939, 22.017], [5.573, 4.444, 23.549], [1.412, 10.15, 15.95], [4.146, 0.946, 22.016], [2.765, 7.941, 23.487], [6.724, 6.193, 23.12], [5.261, 2.697, 21.727], [8.348, 6.215, 19.373], [5.253, 6.196, 21.734], [2.768, 9.763, 19.416], [2.734, 9.691, 21.532], [10.171, 9.612, 18.692], [6.403, 6.764, 14.621], [8.326, 6.512, 14.936], [1.477, 9.688, 23.112], [7.979, 2.05, 14.327], [7.986, 9.691, 21.533], [8.25, 2.862, 19.223], [0.323, 4.44, 23.546], [9.397, 0.94, 22.015], [6.727, 9.693, 23.114], [1.077, 10.61, 19.568], [6.792, 7.649, 19.46], [1.473, 6.188, 23.116], [1.491, 5.384, 18.192], [5.363, 7.753, 18.174], [10.428, 8.686, 16.708], [1.08, 4.18, 14.168], [4.32, 4.501, 16.055], [8.311, 8.44, 16.108], [7.242, 4.61, 18.567], [5.338, 1.066, 14.838], [8.378, 10.416, 15.488], [4.492, 0.656, 16.637], [4.326, 5.253, 12.339], [1.492, 6.164, 15.128], [7.062, 0.306, 14.0], [0.315, 0.495, 14.297], [8.19, 9.561, 18.034], [5.447, 9.802, 18.031], [8.622, 7.399, 11.903], [4.73, 2.674, 19.347], [10.395, 4.302, 12.167], [2.423, 8.267, 15.883], [6.699, 8.757, 14.437], [9.952, 3.678, 15.335], [8.26, 4.722, 16.312]]}, "run_times": ["melt and quench of 2 cells with the learned potential PET-MAD, 64 runs (165 atoms): 2,137 to 4,841 s each on 4 vCPUs (AMD EPYC, Intel Xeon).", "r²SCAN relaxation, 127 runs (165 atoms): 140 to 736 s each on 16 vCPUs (AMD EPYC, Intel Xeon).", "HSE06 single point, 4 runs (165 atoms): 404 to 910 s each on 16 vCPUs (AMD EPYC, Intel Xeon)."]}